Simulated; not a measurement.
{"formula": "Ag2In2SiS6", "space_group": "Cc", "property": "Seebeck coefficient against doping and temperature", "of": {"carriers": "holes"}, "method": {"name": "Boltzmann equation at a constant relaxation time, on HSE06's bands with spin–orbit coupling, as our own script fitted them to its levels and r²SCAN's", "program": "The DFT code and BoltzTraP2 26.3.1", "known_error": "In our only tests with gaps over 1 eV in r²SCAN, on three oxides and TiCoSb, whose gaps reach 2.2 eV, it fell short of all 14 measured coefficients, typically by a third."}, "notes": ["BoltzTraP2 interpolated the bands from 132 k-points that symmetry leaves distinct, and misses further points near the edges by about 3 meV.", "Each mass is that of one parabolic band with as many holes and the same conductivity or Seebeck coefficient.", "The values without an axis are for grains of all orientations side by side. In so low a symmetry the axes are the conductivity's principal ones, which are found anew at each doping and temperature.", "While one sign of carrier conducts, the coefficient depends on how the relaxation time changes with energy, and not on its length. The second set of values has scattering in proportion to the density of states, which in doped crystals missed measurements by more, nearly always falling short, and sometimes had the wrong sign.", "Doping only moves the Fermi level in the static crystal's bands, which is crude at 10²¹ per cm³. Phonon drag and polarons are left out, and whether the crystal can be so doped or so heated isn't calculated.", "The remaining notes are on the crystal's structure and ground state.", "r²SCAN puts Cu's and Ag's filled d levels too high, so such a compound's gap is typically 0.6 to 1.1 eV too narrow, and can close."], "caution": "Some of these results are doubtful; see the notes after them.", "values": {"net_doping_per_cm3": [1e+18, 1e+19, 1e+20, 1e+21], "seebeck_coefficient_microvolt_per_K": {"300 K": [529, 334, 163, 81], "600 K": [669, 472, 283, 134], "900 K": [743, 545, 350, 172]}, "seebeck_coefficient_with_scattering_by_density_of_states_microvolt_per_K": {"300 K": [450, 255, 82, -3], "600 K": [563, 365, 175, 36], "900 K": [638, 440, 246, 81]}, "seebeck_coefficient_by_axis_microvolt_per_K": {"best conducting": {"300 K": [529, 334, 164, 79], "600 K": [670, 473, 284, 136], "900 K": [749, 551, 356, 181]}, "second": {"300 K": [523, 327, 152, 75], "600 K": [642, 445, 256, 140], "900 K": [722, 524, 332, 177]}, "third": {"300 K": [542, 348, 187, 94], "600 K": [712, 515, 324, 120], "900 K": [758, 560, 360, 149]}}, "conductivity_over_relaxation_time_1e18_per_ohm_m_s": {"300 K": [0.021, 0.2, 1.8, 11], "600 K": [0.013, 0.13, 1.3, 9.3], "900 K": [0.0097, 0.097, 0.94, 7.8]}, "conductivity_over_relaxation_time_by_axis_1e18_per_ohm_m_s": {"best conducting": {"300 K": [0.028, 0.27, 2.4, 15], "600 K": [0.018, 0.18, 1.7, 13], "900 K": [0.013, 0.13, 1.3, 11]}, "second": {"300 K": [0.025, 0.25, 2.1, 9.9], "600 K": [0.014, 0.14, 1.3, 8.7], "900 K": [0.009, 0.09, 0.87, 7.3]}, "third": {"300 K": [0.0095, 0.094, 0.85, 7.7], "600 K": [0.0081, 0.08, 0.79, 6.6], "900 K": [0.0068, 0.068, 0.66, 5.3]}}, "fermi_level_below_the_valence_band_top_eV": {"300 K": [-0.09, -0.03, 0.04, 0.16], "600 K": [-0.27, -0.15, -0.02, 0.13], "900 K": [-0.47, -0.3, -0.11, 0.09]}, "conductivity_mass_in_electron_masses": {"300 K": [1.4, 1.4, 1.6, 2.6], "600 K": [2.1, 2.1, 2.2, 3.0], "900 K": [2.9, 2.9, 3.0, 3.6]}, "seebeck_mass_in_electron_masses": {"300 K": [1.3, 1.3, 1.5, 2.8], "600 K": [1.9, 2.0, 2.1, 2.6], "900 K": [2.3, 2.3, 2.3, 2.5]}, "highest_power_factor_over_relaxation_time_1e10_W_per_m_K2_s": {"300 K": 7.1, "600 K": 17, "900 K": 23}, "doping_at_that_power_factor_per_cm3": {"300 K": 1e+21, "600 K": 9e+20, "900 K": 1e+21}, "seebeck_coefficient_at_that_power_factor_microvolt_per_K": {"300 K": 81, "600 K": 142, "900 K": 172}, "with_a_coefficient_of_at_least_100_microvolt_per_K": {"highest_power_factor_over_relaxation_time_1e10_W_per_m_K2_s": {"300 K": 6.1}, "doping_at_that_power_factor_per_cm3": {"300 K": 4e+20}, "seebeck_coefficient_at_that_power_factor_microvolt_per_K": {"300 K": 101}}, "gap_of_these_bands_eV": 2.12}, "structure": {"cell": {"a": 12.247, "b": 7.209, "c": 12.225, "beta": 109.39}, "sites": [["Ag", "4a", 0, 0.0871, 0], ["Ag", "4a", 0.1998, 0.2908, 0.6515], ["In", "4a", 0.019, 0.4055, 0.3023], ["In", "4a", 0.3388, 0.0616, 0.0001], ["Si", "4a", 0.2722, 0.2327, 0.2445], ["S", "4a", 0.0087, 0.2633, 0.4838], ["S", "4a", 0.2021, 0.2564, 0.0613], ["S", "4a", 0.2011, 0.003, 0.7994], ["S", "4a", 0.2231, 0.474, 0.3183], ["S", "4a", 0.393, 0.2293, 0.6156], ["S", "4a", 0.4551, 0.2401, 0.2957]], "relaxed_in": "r²SCAN", "starting_structure": "a calculated one from the Materials Project"}, "ground_state": {"method": "r²SCAN", "program": "dft", "energy_above_hull_meV_per_atom": 0, "magnetic_order": "none"}, "notes_on_the_results": {"notes": ["The bands are r²SCAN's, corrected by a fit to HSE06's own levels at 36 k-points. Near the edges the fit misses a point that is left out of it by about 3 meV, on average.", "The bands have a gap of 2.12 eV, against a gap of 1.44 eV in r²SCAN with spin–orbit coupling.", "Within 0.3 eV of their top, the valence bands have maxima at Γ (one valley), at Γ (one valley, 0.14 eV lower), at Γ (one valley, 0.21 eV lower), at the zone-boundary point k = (0, 0, 0.5) (one valley, in one spin–orbit branch, 0.29 eV lower) and further off at other points. Here k is in the reciprocal axes of the conventional cell. Valleys with a barrier of under 15 meV between them count as one. Where the coupling parts the spins, a valley that is named for a point may lie beside it.", "The highest power factor is sought among the dopings of 10¹⁷ to 10²¹ per cm³ that give the coefficient the carriers' own sign, and leave the Fermi level within 0.5 eV of the gap. At 300 and 900 K it is still rising at one of those limits. At 300 K its coefficient is under 100 μV/K in size, so the carriers' own conduction of heat would leave a poor thermoelectric."]}, "run_times": {"this_property": ["r²SCAN+SOC single point with band energies, 7 runs (22 atoms, 24 k-points): from 28 s (bands at 4 k-points) to 87 s (bands at 39 k-points) on 16 vCPUs (AMD EPYC), summing to 6.3 min.", "Gaussian-process model of a hybrid's correction to the bands, 3 runs: 1 to 2 s each on 4 vCPUs (AMD EPYC), summing to 4 s.", "HSE06+SOC single point with band energies, 5 runs (22 atoms, 15 k-points, bands at 6 k-points, light settings): 3.0 to 3.4 min each on 32 vCPUs (AMD EPYC), summing to 16 min.", "BoltzTraP2, band interpolation and Boltzmann transport (22 atoms, 28 bands, 132 irreducible k-points): 5 s on 4 vCPUs (AMD EPYC).", "BoltzTraP2, band interpolation and search for valleys (22 atoms, 28 bands, 132 irreducible k-points): 2 s on 4 vCPUs (AMD EPYC).", "Together these used 10 vCPU-hours."]}}